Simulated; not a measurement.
{"formula": "LaS2", "space_group": "Pnma", "property": "point defect", "of": {"defect": "Br on S's site", "site": ["S", "4c", 0.3939, 0.25, 0.1432]}, "method": {"name": "r²SCAN supercell at one k-point, searched from several starting structures in PBEsol, corrected for its size, and set against HSE06's band edges", "program": "VASP 6.6.1, with our DFT code for the band edges and the permittivity, and pydefect 0.10.1 for the correction"}, "notes": ["Charges from +1 to −1 were calculated, in a supercell of 96 atoms whose images lie 11.7 Å apart. There, at one mean-value k-point, away from Γ, VASP relaxed twelve defect structures with PBEsol, and then, with r²SCAN, the best at each charge that the defect held. A relaxation stops, often at its first step in the second functional, once it is predicted to gain under 4 meV more in the first or 8 meV in the second, and that gain is counted. One that runs out of steps may have up to 50 meV left. The size correction (after Kumagai and Oba) uses a static permittivity of 16.3 to 19.6 by axis. Of three sites it is on the one that is lowest at a charge of +1, by 0.04 and 0.24 eV in PBEsol. Its other charges were started only there, and on another site its levels may differ.", "Only the nearest neighbours are listed, so longer bonds may be left out."], "caution": "Some of these results are doubtful; see the notes after them.", "values": {"host_band_gap_eV": 1.3, "stable_charges": [1, 0], "transition_levels": [{"charges": "+1/0", "above_valence_band_eV": 1.29, "below_conduction_band_eV": 0.02, "kind": "shallow donor"}], "formation_energy_with_fermi_level_at_valence_band_top_eV": {"+1": -0.11, "0": 1.18, "-1": 2.8}, "formation_energy_with_fermi_level_in_mid_gap_eV": 0.55, "growth_for_these_energies": {"favours_the_defect": "most", "chemical_potentials_from_elements_at_0_K_eV": {"Br": -1.19, "S": -0.3}, "in_equilibrium_with": ["solid LaSBr from the Materials Project"]}}, "structure": {"cell": {"a": 8.185, "b": 16.42, "c": 4.165}, "sites": [["La", "8d", 0.1301, 0.1116, 0.2161], ["S", "4c", 0.0995, 0.25, 0.6591], ["S", "4c", 0.3939, 0.25, 0.1432], ["S", "8d", 0.1255, 0.5672, 0.2378]], "relaxed_in": "r²SCAN", "starting_structure": "a calculated one from the Materials Project"}, "ground_state": {"method": "r²SCAN", "program": "our DFT code", "energy_above_hull_meV_per_atom": 0, "magnetic_order": "none"}, "notes_on_the_results": {"notes": ["Aligned by the mean electrostatic potential, HSE06's valence-band top lies 0.34 eV below r²SCAN's, and its conduction-band bottom 0.03 eV above r²SCAN's, whose gap is 0.93 eV with the supercell's settings. Unless it is said below, a deep level stays put while those edges move, so its depth changes by that edge's shift.", "The level (+1/0) is shallow: no deeper state of its electron was found by a search that began in PBEsol, and a hydrogen-like model with a calculated band mass of 0.44 free-electron masses binds it by roughly 0.018 eV. No negative state was found to be stable in the gap (though the crossing (+1/−1) lies only 0.15 eV inside the conduction band).", "At a charge of +1, it has 6 S at 3.05 to 3.43 Å and 4 La at 3.15 Å, where S had 6 S at 2.10 to 3.45 Å and 4 La at 3.04 to 3.15 Å, and one S atom has moved 0.9 Å away from the defect's site.", "At a charge of −1 it or the atoms near it can rearrange, but the best such structure that was found misses being stable by 0.31 eV where it comes nearest: it has 4 La at 2.99 to 3.17 Å and 6 S at 3.05 to 3.50 Å, where S had 6 S at 2.10 to 3.45 Å and 4 La at 3.04 to 3.15 Å, and lies 0.4 Å off the site.", "Much of the conduction-band bottom lies on La, whose 4f levels r²SCAN misplaces, so the defect's levels are less sure than usual.", "Br₂ is taken as no richer than at 1000 K and 1 bar, and all else is at 0 K. With the Fermi level less than 0.11 eV above the valence-band top its energy is below zero, so it would form until it had pushed the Fermi level back.", "The remaining notes are on the crystal's structure and ground state.", "The crystal's relaxation began in space group Pna2_1 with 24 atoms in the primitive cell, and ended within 0.03 Å of the higher symmetry of space group Pnma.", "At its size, the gap in r²SCAN is typically 20 to 40% too narrow, by our tests, and can be under half the real one."], "on_the_method": {"known_error": "Twenty donors' levels were 0.15 eV from measured ones on average, but the seven deeper than 0.1 eV were 0.4 off and the worst 1.4; formation energies were 0.5 eV off for Schottky and Frenkel pairs, nearly all in halides, and a like calculation of neutral oxygen vacancies was 0.8 eV off."}}, "run_times": {"this_property": ["Our DFT code, r²SCAN single point (24 atoms, 16 k-points): 20 s on 4 vCPUs (AMD EPYC).", "Our DFT code, HSE06 single point with band energies (24 atoms, 30 k-points, bands at 1 k-point): 3.4 min on 32 vCPUs (AMD EPYC).", "Our DFT code, r²SCAN single point with band energies (24 atoms, 32 k-points, bands at 4 k-points): 36 s on 4 vCPUs (AMD EPYC).", "Our DFT code, r²SCAN DFPT Γ-point phonons, permittivity and Born charges with their ground state (24 atoms, 40 k-points, further k-points of its own for the field's response): 2.6 min on 16 vCPUs (AMD EPYC).", "pydefect, finite-size charge corrections, 11 runs: 2 to 3 s each on 4 vCPUs (AMD EPYC), summing to 26 s.", "Its runs, timed or not, include those on the perfect crystal, and any on an element, but not those behind its hull of competing phases."]}}